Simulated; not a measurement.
{"material": "amorphous SiO₂/largely crystalline HfO₂ with an oxide layer of 50% Pr and 50% Ti, at 3.6×10¹⁴ cations/cm²", "family": "thinner and thicker dipole layers between amorphous silica and largely crystalline hafnia", "design": {"dopant": "Pr", "codopant": "Ti", "share": 50, "cations": 4}, "added_cations_1e14_per_cm2": {"Pr": 1.81, "Ti": 1.81}, "method": "Learned potentials made this structure. NEP89 quenched the two films, and PET-MAD relaxed them, and then, with every mass set to 25 u, melted the middle of the stack at 5000 K, held it at 3200 K for 4.5 ps, cooled it to 1400 K in 9 ps and then to 100 K, and relaxed it. r²SCAN in our DFT code at 500 eV (PAW, Γ point, dipole correction) then relaxed it for up to 12 steps, towards 0.12 eV/Å. Atoms tagged 0 stayed where the potentials put them, and those tagged 2 moved as one body. The undoped stacks' and crystalline oxides' values were calculated beforehand in our DFT code, with the same PAW files. A threshold shift is the vacuum step of a blank, which is the same stack with a layer of HfO₂, less this stack's. The learned potential is poor for open 4f shells, so it melted La in place of Pr, and only the DFT relaxation tells the two apart. There Pr is trivalent, with its 4f electrons held in the core, so their levels are left out of the gap. The blank's layer has as many cations as this one. What HSE06 adds to the blank is taken from a blank with eight. No cell was tested for whether bonds still join the silica to the hafnia.", "check_against_measurements": "At this dose the method failed its check. With La, Al and Y, mean shifts from the blank were 0.165 V off, where predicting no shift gives 0.166, though the three came out in the measured order. From the stack with no layer, which wasn't the check's zero, they were 0.05 V off. The measured values were interpolated or scaled from other doses, and the other elements and quantities are unchecked at this one. No measured shift was compared for Pr. Measured with Ti alone, in other stacks: about +0.25 V for 1 nm of its oxide (Maeng et al., Applied Physics Letters 96, 082905, 2010).", "limits": "There is no silicon channel, gate metal or fixed charge, and the layer was put at the interface by hand. The potentials have no explicit long-range electrostatics. PET-MAD's energies favour large dipoles more than r²SCAN's do, so it probably exaggerates differences between layers. The slab's free faces can set its gap. The melt's height is fixed by an assumed volume for each oxide, which the added thickness mostly repeats.", "note": "This is one small glass. Its step scatters from glass to glass by 0.6 to 1.2 V, depending on the layer, so only the mean of many is a prediction. A state's shares are as our DFT code divides it among the atoms, and another division would give other shares.", "caution": "Some of these results are doubtful; see the notes after them.", "zero_of_the_shifts": "The blank only adds HfO₂ to HfO₂, which should shift nothing, yet its vacuum step lies 0.21 ± 0.05 V from that of the stack with no layer, for an unknown cause. So the zero of these shifts is unsure by about that much, and those from the blank were mostly more negative than the measured ones.", "threshold_shift_of_all_cells_V": {"mean": -0.266, "standard_error": 0.067, "cells": 128, "mean_from_the_stack_with_no_layer": -0.053}, "r2SCAN": {"vacuum_step_hafnia_less_silica_eV": -1.771, "slab_gap_eV": 3.438, "highest_filled_state_shares": {"Si": 0.01, "O": 0.94, "Hf": 0.02, "Pr": 0.02, "Ti": 0.01}, "lowest_empty_state_shares": {"Si": 0.0, "O": 0.19, "Hf": 0.04, "Pr": 0.01, "Ti": 0.76}, "threshold_shift_V": -0.202, "largest_force_left_eV_per_angstrom": 0.099, "dopants": {"Pr": {"effective_coordination_number": 5.48, "oxygen_bond_angstrom": 2.401, "share_of_its_oxygens_on_Si": 0.6, "share_of_its_oxygens_on_Hf": 0.4}, "Ti": {"effective_coordination_number": 4.03, "oxygen_bond_angstrom": 1.86, "share_of_its_oxygens_on_Si": 0.25, "share_of_its_oxygens_on_Hf": 0.62}}, "Si_O_Si_bridges": 43, "oxygens_on_one_Si": 11, "O_O_bonds": 0}, "structure_from_the_learned_potentials": {"cell_angstrom": [10.5, 10.5, 28.0], "elements": "Si O O O O O Si Si Si O O Si O O O O Si O Si O O Si Si O O O Si O O Si O O Si Si O Si O Si O O Si Si Si O O O O O Si O O O O O O O O O Si O O O Si O Si O Si O O O Si O Hf Hf Hf O O O O O O O O O O O O Hf Hf Hf O O Hf Hf Hf O Hf Hf O Hf Hf O O O O O Hf O O O Hf Hf O Hf O O O Hf O Hf O O O O O O O O Hf O O O O O O Hf Hf Hf O Hf O O O O Pr Ti Pr O Ti O O O O O O", "tags": "11100010111010010101100000010100011110001100100101010010101101101001010122221122211221111112112221212121112211112111221221111222221221212221112211111111111", "positions_angstrom": [[9.546, 5.554, 11.481], [9.063, 5.221, 9.972], [4.24, 0.199, 9.801], [1.648, 9.165, 5.731], [3.771, 7.743, 5.354], [7.476, 1.032, 5.994], [2.665, 2.237, 12.848], [8.667, 5.42, 8.408], [2.581, 5.655, 17.56], [1.59, 1.008, 12.642], [5.182, 4.177, 11.96], [5.131, 8.196, 6.14], [1.059, 4.918, 17.107], [7.151, 5.95, 8.288], [3.136, 3.356, 7.297], [5.624, 6.771, 12.022], [9.757, 3.975, 6.385], [7.788, 4.247, 16.603], [4.71, 3.02, 7.269], [4.259, 1.845, 12.768], [1.766, 4.443, 9.369], [0.182, 9.459, 6.347], [2.316, 7.725, 6.05], [6.136, 0.165, 8.017], [9.752, 8.157, 6.01], [8.655, 4.036, 7.574], [6.038, 0.501, 6.457], [2.254, 9.556, 11.18], [9.465, 2.635, 5.58], [2.012, 4.597, 10.941], [4.958, 1.707, 6.331], [1.26, 6.576, 5.631], [10.224, 6.617, 6.195], [3.788, 9.395, 10.677], [2.408, 3.166, 11.532], [5.632, 2.612, 12.232], [2.504, 6.994, 18.658], [5.891, 5.716, 7.299], [1.317, 1.88, 8.598], [0.708, 3.971, 7.102], [5.47, 1.206, 9.374], [4.465, 5.613, 12.227], [0.189, 0.71, 8.757], [9.818, 6.382, 7.767], [9.677, 7.159, 11.679], [0.458, 9.828, 7.923], [9.933, 0.17, 5.632], [6.082, 1.729, 10.85], [9.016, 1.282, 6.348], [8.571, 4.95, 12.594], [6.062, 6.858, 6.125], [0.142, 0.479, 10.335], [9.345, 1.273, 7.969], [4.539, 5.926, 8.19], [3.745, 7.951, 9.942], [2.402, 7.455, 7.66], [8.998, 8.283, 14.11], [9.585, 5.311, 5.457], [0.954, 10.415, 11.633], [3.223, 5.643, 11.136], [4.741, 8.423, 7.711], [4.869, 9.238, 11.899], [6.093, 8.278, 12.435], [5.104, 2.772, 8.813], [9.122, 8.429, 12.482], [5.697, 9.625, 5.634], [1.774, 3.389, 8.167], [0.63, 5.061, 11.719], [5.662, 4.224, 6.699], [3.672, 5.944, 13.607], [3.788, 7.325, 8.467], [10.236, 9.602, 12.332], [4.314, 4.31, 22.207], [7.814, 9.563, 22.225], [6.064, 1.646, 21.11], [7.814, 0.531, 20.832], [4.263, 1.907, 17.069], [9.641, 5.049, 15.072], [6.066, 8.268, 22.594], [4.315, 3.057, 20.622], [7.818, 8.312, 20.639], [6.046, 7.146, 19.024], [2.553, 1.899, 19.006], [6.062, 5.457, 22.639], [6.061, 0.212, 22.646], [6.813, 2.8, 13.343], [5.99, 9.708, 18.723], [9.467, 5.682, 16.985], [4.396, 8.499, 18.46], [6.058, 5.738, 16.931], [6.04, 1.909, 18.939], [4.314, 0.53, 20.825], [7.739, 4.348, 14.328], [0.807, 3.333, 18.56], [4.314, 9.564, 22.222], [0.814, 0.531, 20.825], [0.814, 4.312, 22.212], [7.783, 3.162, 18.447], [4.316, 8.31, 20.638], [5.952, 0.602, 17.195], [7.813, 4.31, 22.21], [2.517, 9.59, 18.76], [2.564, 0.214, 22.643], [7.352, 9.357, 16.759], [6.162, 8.508, 14.046], [2.552, 4.44, 18.866], [2.566, 6.9, 21.119], [9.561, 3.018, 22.585], [9.614, 1.915, 18.985], [2.53, 6.539, 16.118], [4.34, 3.33, 18.54], [0.709, 8.447, 18.425], [9.567, 8.27, 22.595], [7.743, 8.309, 18.523], [9.509, 4.37, 18.541], [9.612, 7.139, 18.981], [7.815, 5.786, 20.827], [9.563, 1.649, 21.114], [4.948, 7.443, 16.809], [9.566, 6.901, 21.12], [2.566, 5.459, 22.64], [0.864, 1.932, 17.052], [7.799, 6.826, 17.122], [9.497, 9.647, 18.495], [0.951, 9.886, 16.787], [2.565, 3.018, 22.577], [0.81, 3.058, 20.628], [9.565, 0.213, 22.646], [2.564, 1.647, 21.108], [7.814, 3.058, 20.625], [10.483, 7.542, 16.602], [9.564, 5.458, 22.64], [0.816, 5.783, 20.826], [6.302, 5.496, 14.922], [0.815, 8.309, 20.638], [9.694, 0.707, 17.24], [0.814, 9.565, 22.221], [6.065, 6.901, 21.118], [6.063, 3.016, 22.579], [2.581, 0.628, 17.432], [6.117, 4.392, 18.535], [7.84, 1.581, 17.145], [4.316, 5.783, 20.821], [2.564, 8.271, 22.592], [1.518, 5.077, 14.532], [0.06, 8.848, 15.251], [3.806, 8.013, 14.886], [6.395, 0.501, 15.148], [7.489, 9.656, 15.014], [2.277, 3.019, 14.188], [4.077, 4.915, 17.16], [7.592, 8.721, 11.926], [1.488, 8.559, 14.347], [9.324, 10.431, 15.356], [4.141, 9.894, 16.804]]}, "structure_after_r2SCAN": {"cell_angstrom": [10.5, 10.5, 28.0], "elements": "Si O O O O O Si Si Si O O Si O O O O Si O Si O O Si Si O O O Si O O Si O O Si Si O Si O Si O O Si Si Si O O O O O Si O O O O O O O O O Si O O O Si O Si O Si O O O Si O Hf Hf Hf O O O O O O O O O O O O Hf Hf Hf O O Hf Hf Hf O Hf Hf O Hf Hf O O O O O Hf O O O Hf Hf O Hf O O O Hf O Hf O O O O O O O O Hf O O O O O O Hf Hf Hf O Hf O O O O Pr Ti Pr O Ti O O O O O O", "tags": "11100010111010010101100000010100011110001100100101010010101101101001010122221122211221111112112221212121112211112111221221111222221221212221112211111111111", "positions_angstrom": [[9.581, 5.389, 11.419], [9.101, 5.06, 9.921], [4.211, 0.153, 9.755], [1.648, 9.165, 5.731], [3.771, 7.743, 5.354], [7.476, 1.032, 5.994], [2.658, 2.109, 12.758], [8.667, 5.42, 8.408], [2.613, 5.093, 17.441], [1.545, 0.888, 12.67], [5.236, 3.966, 11.892], [5.131, 8.196, 6.14], [1.091, 4.405, 16.967], [7.151, 5.95, 8.288], [3.136, 3.356, 7.297], [5.641, 6.579, 11.796], [9.757, 3.975, 6.385], [7.83, 3.715, 16.443], [4.71, 3.02, 7.269], [4.238, 1.646, 12.653], [1.711, 4.445, 9.354], [0.182, 9.459, 6.347], [2.316, 7.725, 6.05], [6.136, 0.165, 8.017], [9.752, 8.157, 6.01], [8.655, 4.036, 7.574], [6.038, 0.501, 6.457], [2.275, 9.509, 11.178], [9.465, 2.635, 5.58], [2.02, 4.446, 10.916], [4.958, 1.707, 6.331], [1.26, 6.576, 5.631], [10.224, 6.617, 6.195], [3.8, 9.353, 10.652], [2.393, 2.962, 11.385], [5.636, 2.39, 12.148], [2.55, 6.365, 18.606], [5.891, 5.716, 7.299], [1.317, 1.88, 8.598], [0.708, 3.971, 7.102], [5.452, 1.157, 9.318], [4.527, 5.404, 12.123], [0.189, 0.71, 8.757], [9.818, 6.382, 7.767], [9.733, 7.003, 11.475], [0.458, 9.828, 7.923], [9.933, 0.17, 5.632], [6.122, 1.572, 10.769], [9.016, 1.282, 6.348], [8.576, 4.794, 12.502], [6.062, 6.858, 6.125], [0.142, 0.434, 10.334], [9.345, 1.273, 7.969], [4.539, 5.926, 8.19], [3.719, 7.898, 9.947], [2.402, 7.455, 7.66], [9.018, 7.852, 13.91], [9.585, 5.311, 5.457], [0.942, 10.32, 11.612], [3.256, 5.456, 11.085], [4.741, 8.423, 7.711], [4.935, 9.118, 11.818], [6.107, 8.061, 12.276], [5.104, 2.772, 8.813], [9.154, 8.221, 12.323], [5.697, 9.625, 5.634], [1.774, 3.389, 8.167], [0.656, 4.894, 11.744], [5.662, 4.224, 6.699], [3.778, 5.714, 13.519], [3.788, 7.325, 8.467], [10.251, 9.424, 12.279], [4.334, 3.652, 22.007], [7.834, 8.904, 22.026], [6.084, 0.988, 20.911], [7.834, -0.128, 20.633], [4.269, 1.328, 16.88], [9.68, 4.607, 14.938], [6.086, 7.61, 22.395], [4.335, 2.399, 20.422], [7.838, 7.654, 20.44], [6.068, 6.512, 18.832], [2.569, 1.274, 18.821], [6.082, 4.799, 22.44], [6.081, -0.447, 22.447], [6.844, 2.473, 13.231], [6.024, 9.09, 18.559], [9.477, 5.114, 16.878], [4.417, 7.896, 18.298], [6.078, 5.185, 16.799], [6.052, 1.288, 18.749], [4.334, -0.128, 20.625], [7.794, 3.989, 14.186], [0.838, 2.737, 18.372], [4.334, 8.906, 22.022], [0.834, -0.127, 20.626], [0.834, 3.653, 22.013], [7.813, 2.564, 18.264], [4.336, 7.652, 20.439], [5.973, 0.029, 17.035], [7.833, 3.652, 22.011], [2.524, 8.977, 18.553], [2.584, -0.444, 22.443], [7.368, 8.822, 16.569], [6.158, 8.113, 13.898], [2.578, 3.815, 18.701], [2.586, 6.242, 20.92], [9.581, 2.36, 22.386], [9.658, 1.288, 18.8], [2.573, 6.147, 16.118], [4.358, 2.737, 18.352], [0.743, 7.825, 18.221], [9.587, 7.612, 22.396], [7.749, 7.744, 18.332], [9.538, 3.743, 18.388], [9.671, 6.5, 18.769], [7.835, 5.127, 20.627], [9.583, 0.99, 20.915], [5.018, 6.908, 16.653], [9.586, 6.243, 20.921], [2.586, 4.801, 22.44], [0.897, 1.345, 16.858], [7.827, 6.278, 16.966], [9.541, 9.022, 18.282], [0.993, 9.294, 16.56], [2.585, 2.36, 22.378], [0.83, 2.4, 20.429], [9.585, -0.445, 22.447], [2.584, 0.989, 20.909], [7.834, 2.4, 20.426], [10.47, 6.975, 16.376], [9.584, 4.8, 22.441], [0.836, 5.125, 20.626], [6.342, 5.076, 14.798], [0.834, 7.651, 20.439], [9.733, 0.124, 17.061], [0.834, 8.907, 22.022], [6.085, 6.243, 20.919], [6.083, 2.358, 22.38], [2.599, 0.046, 17.251], [6.142, 3.765, 18.355], [7.88, 0.996, 16.989], [4.336, 5.125, 20.622], [2.584, 7.613, 22.393], [1.468, 4.992, 14.409], [0.084, 8.287, 15.07], [3.882, 7.614, 14.801], [6.423, 0.048, 14.999], [7.528, 9.211, 14.844], [2.324, 2.967, 14.049], [4.099, 4.373, 17.019], [7.616, 8.549, 11.815], [1.47, 7.804, 14.149], [9.348, 9.924, 15.182], [4.18, 9.325, 16.645]]}, "notes_on_the_results": {"known_limit": "Where our DFT code holds a lanthanide's 4f shell in the core, it uses pslibrary's PAW files with an added f projector. That projector was set by agreement with VASP, so a repeat in VASP isn't wholly independent. "}, "run_times": ["melt and quench of 2 cells with the learned potential PET-MAD, 64 runs (155 atoms): 2,982 to 7,378 s each on 4 vCPUs (AMD EPYC, Intel Xeon).", "r²SCAN relaxation in our DFT code, 128 runs (155 atoms): 131 to 1,157 s each on 16 vCPUs (AMD EPYC, Intel Xeon).", "HSE06 single point in our DFT code, 4 runs (155 atoms): 582 to 663 s each on 16 vCPUs (AMD EPYC)."]}